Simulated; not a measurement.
{"formula": "Hf2MoRu", "space_group": "P4/mmm", "property": "Bader charges", "method": {"name": "r²SCAN, with Bader's analysis of the density", "program": "our DFT code", "known_error": "In our tests on over 100 crystals, our DFT code's and VASP's mean charges of an element differed by 0.01 e in the median, and by about 0.3 e at most, in perchlorates, where our DFT code's match a calculation with all the electrons."}, "notes": ["A Bader charge is not an oxidation state: in a salt it's usually smaller, and in an alloy it also counts how the atoms share the space.", "Our own script averages the atoms' charges, and gives any maximum of the density on a bond between two like atoms of a non-metal or metalloid to those atoms.", "Electrons between the atoms, as in an electride, count as an atom's unless the density has a maximum there.", "The values leave out spin–orbit coupling."], "structure": {"cell": {"a": 3.249, "c": 6.626}, "sites": [["Hf", "2g", 0, 0, 0.2557], ["Mo", "1c", 0.5, 0.5, 0], ["Ru", "1d", 0.5, 0.5, 0.5]], "relaxed_in": "r²SCAN", "starting_structure": "a calculated one from the Alexandria database"}, "values": {"mean_charges_e": {"Hf": 1.31, "Mo": -1.05, "Ru": -1.57}, "mean_basin_volumes_Å3": {"Hf": 13.8, "Mo": 21.0, "Ru": 21.3}}, "ground_state": {"method": "r²SCAN", "program": "our DFT code", "energy_above_hull_meV_per_atom": 86, "magnetic_order": "none"}, "run_times": {"this_property": ["Our DFT code, r²SCAN single point with Bader charges (4 atoms, 2,800 k-points): 20 s on 4 vCPUs (AMD EPYC)."]}}